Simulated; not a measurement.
{"formula": "In4Te3", "space_group": "Pnnm", "property": "relaxed structure and ground state", "method": {"name": "LAK", "program": "VASP 6.6.1", "in_general": "The crystal is relaxed with density functional theory in VASP, a plane-wave PAW code, using LAK, a meta-GGA functional, with spin. DFT starts from a learned potential's guess (PET-MAD or PET-OMat) where that lies near the starting structure, and from the starting structure too where the guess goes far. A few collinear magnetic orders are tried wherever a moment survives, and the relaxation keeps the starting symmetry unless such an order lowers it. All this is at 0 K, for perfectly ordered crystals, without zero-point energy, spin–orbit coupling, a Hubbard U or long-range dispersion forces. VASP gives the energies, forces and stresses, and our own optimiser moves the atoms and the cell, with the stress corrected for the finite cutoff.", "caveats": ["Spin–orbit coupling, which is left out, may narrow this gap. In our tests on 257 tellurides, pooled over methods from PBE and r²SCAN to hybrids and G₀W₀, it took 0.2 eV off the gap in the median, and up to 0.6."]}, "values": {"volume_Å3_per_atom": 37.56, "density_g_per_cm3": 5.32, "formation_energy_eV_per_atom": -0.459, "band_gap_eV": 0.64, "least_direct_gap_eV": 0.64, "magnetic_order": "none"}, "structure": {"cell": {"a": 13.447, "b": 17.299, "c": 4.521}, "sites": [["In", "4g", 0.0374, 0.1951, 0], ["In", "4g", 0.1184, 0.4281, 0], ["In", "4g", 0.1484, 0.0524, 0], ["In", "4g", 0.1484, 0.7167, 0], ["Te", "4g", 0.3527, 0.4471, 0], ["Te", "4g", 0.3573, 0.1076, 0], ["Te", "4g", 0.3507, 0.7783, 0]], "relaxed_in": "LAK", "starting_structure": "a measured one from the Crystallography Open Database", "before_relaxation": {"space_group": "Pnnm", "cell": {"a": 12.756, "b": 15.63, "c": 4.441}, "sites": [["In", "4g", 0.0248, 0.1831, 0], ["In", "4g", 0.1019, 0.4276, 0], ["In", "4g", 0.1459, 0.036, 0], ["In", "4g", 0.1551, 0.7154, 0], ["Te", "4g", 0.3519, 0.4223, 0], ["Te", "4g", 0.3605, 0.0965, 0], ["Te", "4g", 0.3626, 0.7739, 0]]}}, "measured": ["Measured at an unlisted temperature: a = 12.756 Å, b = 15.630 Å and c = 4.441 Å (Hogg and Sutherland, Acta Crystallographica B 29, 2483, 1973; COD 2106339). The relaxed volume is 18.8% larger. In the measured cell, the relaxed fractional coordinates put the farthest atom 0.39 Å from its measured place. One In atom's 3 nearest Te in the measured crystal lie at a mean of 2.87 Å, and in the relaxed one the same atoms lie at a mean of 2.94 Å. Either the calculation or the measurement may be at fault, since published coordinates are often much less sure than the cell."], "notes_on_the_results": {"notes": ["Relaxed In₄Te₃: space group Pnnm, 28 atoms in the primitive cell, 37.56 Å³ per atom, 5.32 g/cm³", "Neighbours: In1 has 2 In at 2.88 and 2.93 Å and 2 Te at 3.07 Å [2 more Te at 4.16 Å]. In2 has 3 Te (1 at 3.17 and 2 at 3.46 Å) [InTe₃, with angles of 81 and 88°; 2 more Te at 3.85 Å]. In3 and In4 have 1 In at 2.88 to 2.93 Å and 3 Te at 2.90 to 2.97 Å [InTe₃, with angles of 100, 102 and 105°]. Te1 has 3 In (2 at 2.90 and 1 at 3.17 Å). Te2 has 3 In (2 at 2.95 and 1 at 2.97 Å). Te3 has 5 In (1 at 2.92, 2 at 3.07 and 2 at 3.46 Å).", "DFT ends in this structure both from the starting structure and from a learned potential's guess.", "Formation energy: −0.459 eV per atom, from tetragonal In (space group I4/mmm) and trigonal Te (space group P3_121).", "Magnetism: no moments survive from a start with parallel spins.", "Band gap (LAK): 0.64 eV, direct, at Γ. Spin–orbit coupling, which is left out, may narrow this gap. In our tests on 257 tellurides, pooled over methods from PBE and r²SCAN to hybrids and G₀W₀, it took 0.2 eV off the gap in the median, and up to 0.6."]}, "run_times": {"this_calculation": ["The learned potential PET-MAD, first guess at the structure, which DFT may not use (28 atoms): 17 s on 4 vCPUs (AMD EPYC).", "VASP, LAK single point, 2 runs (28 atoms, 6 k-points, spin-polarised, light settings): 25 to 40 min each on 4 vCPUs (AMD EPYC).", "The learned potential PET-OMat, finite-difference Hessian to precondition DFT's relaxation, 5 runs (28 atoms): 10 to 15 s each on 4 vCPUs (AMD EPYC), summing to 64 s.", "VASP, LAK relaxation, 5 runs (28 atoms): from 87 min (6 k-points, 14 steps) to 2.4 h (12 k-points, 16 steps) on 16 vCPUs (AMD EPYC), summing to 9.2 h.", "VASP, LAK single point with band energies (28 atoms, 24 k-points, bands at 55 k-points): 48 min on 16 vCPUs (AMD EPYC).", "Together these used 165 vCPU-hours."]}}